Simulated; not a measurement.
{"formula": "HgF2", "space_group": "Fm-3m", "property": "elastic stiffness", "method": {"name": "r²SCAN, from the stresses under strains of about 1% with the atoms relaxed, at 0 K", "program": "dft", "known_error": "In our tests of r²SCAN on semiconductors and insulators without moments, the bulk modulus was typically 6% from the measured one (167 crystals), and the shear modulus 4%, mostly too high (57)."}, "notes": ["The constants are the independent ones, in Voigt's notation.", "The first three moduli are a polycrystal's, as Hill's means of Reuss's and Voigt's bounds, and they give the sound speeds and the Debye temperature. The hydrostatic bulk modulus is a single crystal's, in the limit of zero pressure. The minimum conductivity is Cahill's estimate of what vibrations alone would carry in the same solid fully disordered, at high temperature, and isn't the crystal's.", "An elastically stable crystal can still have unstable vibrations.", "The values leave out spin–orbit coupling.", "The remaining notes are on the crystal's structure and ground state.", "The gap of a halide in r²SCAN is typically 25 to 35% too narrow, by our tests.", "With spin–orbit coupling a gap in r²SCAN is usually too narrow, so it needn't be nearer the real one than the gap without."], "caution": "Some of these results are doubtful; see the notes after them.", "structure": {"cell": {"a": 5.547}, "sites": [["Hg", "4a", 0, 0, 0], ["F", "8c", 0.25, 0.25, 0.25]], "relaxed_in": "r²SCAN", "starting_structure": "a measured one from the Crystallography Open Database"}, "values": {"bulk_modulus_GPa": 105, "shear_modulus_GPa": 18.5, "young_modulus_GPa": 52.5, "poisson_ratio": 0.42, "elastically_stable": true, "elastic_constants_GPa": {"C11": 159, "C12": 78.9, "C44": 10.5}, "density_g_per_cm3": 9.28, "hydrostatic_bulk_modulus_GPa": 105, "bulk_modulus_bounds_GPa": [105, 105], "shear_modulus_bounds_GPa": [14.8, 22.2], "universal_anisotropy_index": 2.5, "bulk_over_shear_modulus": 5.69, "young_moduli_along_x_y_z_GPa": [106, 106, 106], "linear_compressibilities_along_x_y_z_per_TPa": [3.16, 3.16, 3.16], "longitudinal_sound_speed_km_per_s": 3.74, "transverse_sound_speed_km_per_s": 1.41, "mean_sound_speed_km_per_s": 1.6, "debye_temperature_K": 197, "minimum_lattice_thermal_conductivity_W_per_m_K": 0.62}, "measured": ["The measured bulk modulus is 94.4 GPa, by x-ray diffraction under pressure (Schyck et al., Chemical Physics Letters, 2019).", "A bulk modulus that is fitted to volumes under pressure depends on how fast the fit lets it rise with pressure, and can be off by several per cent. At room temperature it also tends to lie below its value at 0 K."], "ground_state": {"method": "r²SCAN", "program": "dft", "energy_above_hull_meV_per_atom": 0, "magnetic_order": "none"}, "notes_on_the_results": {"notes": ["The crystal is so anisotropic that its polycrystal's shear modulus, and what follows from that, is only a rough guide."]}, "run_times": {"this_property": ["r²SCAN relaxation in a fixed cell for the elastic constants, 2 runs (3 atoms, 432 k-points, 3 steps): 7 s each on 4 vCPUs (AMD EPYC)."]}}